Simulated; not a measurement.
{"series": "addition to dangling bonds, as the face changes (reaction: SiHCl(g) → SiHCl*; crystal: Si; cover of the other sites: none)", "what_changes": "the face", "about": "These values are gathered from the members' own records, and the series may have further members that aren't given here. A pair of members is compared in the methods that have both. The methods disagree on it if two put it in opposite orders, each by more than any stated margin, and it's otherwise too close to tell if one is within that margin. Signs are counted likewise. A percentage is null where the mean size is within the margin. Agreement between methods doesn't show that they're right.", "quantities": [{"quantity": "the largest rise on the whole way from the reactants to the products, any desorption included, in eV", "methods_and_checks": ["Plane-wave PAW DFT on slabs in the DFT code, with no zero-point terms. A learned potential proposed the structures, r²SCAN+rVV10 converged them, and any other method is a single point on those. This sort of step missed our check against measurements. Against the measured activation energy of acetylene's sticking on Si(001), with zero-point terms added and the lowest of our mechanisms, r²SCAN+rVV10 was 0.50 eV too low (311% of its size). On the same structures the error was 0.48 eV (302%) in HSE06-D3(BJ), 0.41 eV (255%) in rev-vdW-DF2, 0.01 eV (6%) in RPBE. An apparent activation energy of sticking is only a rough measure of the saddle's energy from the gas. RPBE has no dispersion term, so can put a state that dispersion binds, as it does a large adsorbed molecule, far too high. The methods' agreement is therefore also counted without it."], "members": [{"member": "(001)-2×1 with rebonded SB steps, at two neighbouring rebonded atoms at a step's foot (bare Si and bare Si)", "note": "No saddle was found. Its own record lists a doubt.", "r²SCAN+rVV10": 0.0}, {"member": "(001)-2×1, at the two atoms of one dimer (bare Si and bare Si)", "note": "No saddle was found.", "r²SCAN+rVV10": 0.0}]}, {"quantity": "the reaction energy, in eV", "methods_and_checks": ["Plane-wave PAW DFT on slabs in the DFT code, with no zero-point terms. A learned potential proposed the structures, r²SCAN+rVV10 converged them, and any other method is a single point on those. This sort of step missed our check against measurements. Against the measured activation energy of acetylene's sticking on Si(001), with zero-point terms added and the lowest of our mechanisms, r²SCAN+rVV10 was 0.50 eV too low (311% of its size). On the same structures the error was 0.48 eV (302%) in HSE06-D3(BJ), 0.41 eV (255%) in rev-vdW-DF2, 0.01 eV (6%) in RPBE. An apparent activation energy of sticking is only a rough measure of the saddle's energy from the gas. RPBE has no dispersion term, so can put a state that dispersion binds, as it does a large adsorbed molecule, far too high. The methods' agreement is therefore also counted without it."], "members": [{"member": "(001)-2×1 with rebonded SB steps, at two neighbouring rebonded atoms at a step's foot (bare Si and bare Si)", "note": "Its own record lists a doubt.", "r²SCAN+rVV10": -3.65, "HSE06-D3(BJ)": -3.66, "rev-vdW-DF2": -3.17, "RPBE": -2.67}, {"member": "(001)-2×1, at the two atoms of one dimer (bare Si and bare Si)", "r²SCAN+rVV10": -3.24, "HSE06-D3(BJ)": -3.2, "rev-vdW-DF2": -2.78, "RPBE": -2.38}], "agreement": {"margin": 0.03, "all methods but RPBE": {"on_each_member's_sign": {"agree": 2, "disagree": 0}, "on_each_pair's_order": {"agree": 1, "disagree": 0}}, "all methods": {"on_each_member's_sign": {"agree": 2, "disagree": 0}, "on_each_pair's_order": {"agree": 1, "disagree": 0}}, "HSE06-D3(BJ) against r²SCAN+rVV10": {"on_each_member's_sign": {"agree": 2, "disagree": 0}, "on_each_pair's_order": {"agree": 1, "disagree": 0}, "mean_difference": 0.015, "mean_absolute_difference_as_percent_of_the_mean_size": 0.7, "mean_absolute_difference_in_changes_between_members_as_percent_of_their_mean_size": 12.2}, "rev-vdW-DF2 against r²SCAN+rVV10": {"on_each_member's_sign": {"agree": 2, "disagree": 0}, "on_each_pair's_order": {"agree": 1, "disagree": 0}, "mean_difference": 0.47, "mean_absolute_difference_as_percent_of_the_mean_size": 13.6, "mean_absolute_difference_in_changes_between_members_as_percent_of_their_mean_size": 4.9}, "RPBE against r²SCAN+rVV10": {"on_each_member's_sign": {"agree": 2, "disagree": 0}, "on_each_pair's_order": {"agree": 1, "disagree": 0}, "mean_difference": 0.92, "mean_absolute_difference_as_percent_of_the_mean_size": 26.7, "mean_absolute_difference_in_changes_between_members_as_percent_of_their_mean_size": 29.3}}}]}